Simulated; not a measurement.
{"material": "P-3m1 Ta₂C(0001) on Fm-3m TiC(100)", "family": "joints between two conductors", "design": {"substrate": "TiC", "film": "Ta2C", "fit": 1}, "method": "One abrupt interface between two stoichiometric slabs in vacuum, at 0 K, with the film strained to the substrate. Indices are on the axes of each space group's standard setting. Each crystal was relaxed beforehand in r²SCAN+rVV10 in VASP. The learned potential PET-MAD ranked its faces and endings, and with D3 chose the arrangement, and but for magnetic metals and some other magnets set the film's thinning and inner displacements and each slab's far face, which DFT holds as they are. r²SCAN+rVV10 in our DFT code (PAW, 480 eV, dipole correction) relaxed up to 6 Å on each side of the interface, and the same atoms of each slab alone, for up to three pairs of endings. The values are those of the pair with the highest work of separation less the cost of its two cuts, which is the potential's less what the bare slabs gain in DFT.", "check_against_measurements": {"summary": "The works were compared with published values for 30 pairs. The 6 pairs of solid elements, whose values rest on estimated surface energies, were 0.27 J/m² off (root mean square), but the 24 of a metal on a carbide, nitride or boride, mostly measured as liquid drops and then raised by 28% (the median by which the solid metals' calculated surface energies exceed their liquids' measured surface tensions), were 1.3 J/m² too high on average, and their differences hardly beat predicting none (1.15 against 1.26 J/m²). The work functions of 41 faces, nearly all of elements, were 0.31 eV off, and 0.11 eV too low on average. Works between other compounds, and the distance, are unchecked. About a fifth of the library was added after this comparison: most of its magnets, ordered alloys and semimetals, every crystal of over 24 atoms, and those with Pr, Nd or a noble gas.", "properties": {"work of separation": {"bar": "missed, with an error in a change of 1.18 J/m², against a bar of 0.45 and 1.44 for predicting no change", "least_change_taken_as_resolved": "1.45 J/m²"}, "contact potential": {"bar": "missed, with an error in a change of 0.41 eV, against a bar of 0.30 and 0.82 for predicting no change", "least_change_taken_as_resolved": "0.45 eV"}}}, "warnings": ["Nothing tests how far the two crystals would react in time, or whether this interface could be grown. Other faces, endings or oxygen contents can give very different values."], "substrate": {"formula": "TiC", "space_group": "Fm-3m", "lattice_lengths_A": [4.326, 4.326, 4.326], "face": "(100)", "cells_in_the_ending": 1, "outer_planes_before_relaxing": "TiC, TiC at 2.2 Å", "on_the_relaxed_bare_face": "each element's outermost atom lies at a depth of 0.0 Å for C and 0.1 Å for Ti", "bare_work_function_eV": 4.6}, "film": {"formula": "Ta2C", "space_group": "P-3m1", "lattice_lengths_A": [3.103, 3.103, 4.935], "face": "(0001)", "cells_in_the_ending": 1, "outer_planes_before_relaxing": "Ta, C at 1.3 Å, Ta at 2.5 Å", "on_the_relaxed_bare_face": "each element's outermost atom lies at a depth of 0.0 Å for Ta and 1.2 Å for C", "note": "The lattice lengths are the unstrained crystal's, and the bare levels the strained film's.", "bare_work_function_eV": 5.06}, "fit": "8 cells of Ta₂C(0001) on 7 of TiC(100), with [11-20] along [011], in 65.5 Å² and 156 atoms; the film is strained by −0.4% and −1.4% in the plane and +0.7% along its normal", "values": {"work_of_separation_J_per_m2": 4.44, "shortest_distance_across_A": 2.22, "contact_potential_eV": 0.46}, "standard_errors": {}, "definitions": {"work_of_separation_J_per_m2": "The energy to part the interface into two relaxed slabs, with the film still strained.", "shortest_distance_across_A": "The shortest distance between an atom of the substrate and one of the film.", "contact_potential_eV": "The film's work function less the substrate's, on the bare faces that join."}, "search": ["the learned potential PET-MAD, with D3's dispersion, relaxed 32 placings, and has a work of separation of 5.04 J/m² for this one", "TiC ends, before relaxing and in one cell of its face, in TiC, TiC at 2.2 Å", "Ta₂C ends, before relaxing and in one cell of its face, in Ta, C at 1.3 Å, Ta at 2.5 Å"], "other_endings": [], "bonding": "shortest distance across 2.22 Å (Ta–C, the film's atom first); contacts within 1.17 times their covalent radii and 0.7 Å of both atoms' shortest: Ta–C 19.8 per nm² at 2.22–2.45 Å, Ta–Ti 12.2 per nm² at 2.60–2.99 Å", "structure": {"cell_A": [[3.059, 0.0, 0.0], [0.0, 21.412, 0.0], [0.0, 0.0, 40.32]], "symbols": "Ti C Ti C Ti C Ti C Ti C Ti C Ti C Ti C Ti C Ti C Ti C Ti C Ti C Ti C Ti C Ti C Ti C Ti C Ti C Ti C Ti C Ti C Ti C Ti C Ti C Ti C Ti C Ti C Ti C Ti C Ti C Ti C Ti C Ti C Ti C Ti C Ti C Ti C Ti C Ti C Ti C Ti C Ta C Ta Ta C Ta Ta C Ta Ta C Ta Ta C Ta Ta C Ta Ta C Ta Ta C Ta Ta C Ta Ta C Ta Ta C Ta Ta C Ta Ta C Ta Ta C Ta Ta C Ta Ta C Ta Ta C Ta Ta C Ta Ta C Ta Ta C Ta Ta C Ta Ta C Ta Ta C Ta Ta C Ta", "substrate_atoms": 84, "positions_from_the_learned_potential_A": [[1.53, 1.53, 7.51], [3.06, 0.0, 7.41], [3.06, 0.0, 9.6], [1.53, 1.53, 9.59], [1.53, 1.53, 11.75], [3.06, 21.41, 11.74], [0.0, 0.01, 13.88], [1.53, 1.53, 13.89], [1.53, 1.54, 16.02], [0.0, 0.01, 16.04], [0.0, 0.06, 18.06], [1.53, 1.55, 18.23], [1.53, 4.59, 7.51], [3.06, 3.06, 7.41], [3.06, 3.06, 9.6], [1.53, 4.59, 9.59], [1.53, 4.59, 11.75], [3.06, 3.06, 11.74], [0.0, 3.05, 13.87], [1.53, 4.58, 13.9], [1.53, 4.56, 15.97], [0.0, 3.06, 16.05], [0.0, 3.0, 18.08], [1.53, 4.61, 18.7], [1.53, 7.65, 7.51], [3.06, 6.12, 7.41], [3.06, 6.12, 9.6], [1.53, 7.65, 9.59], [1.53, 7.65, 11.75], [3.06, 6.12, 11.74], [0.0, 6.12, 13.88], [1.53, 7.65, 13.9], [1.53, 7.6, 16.03], [0.0, 6.07, 16.03], [0.0, 6.06, 18.05], [1.53, 7.53, 18.21], [1.53, 10.71, 7.51], [3.06, 9.18, 7.41], [3.06, 9.18, 9.6], [1.53, 10.71, 9.59], [1.53, 10.71, 11.75], [3.06, 9.18, 11.74], [0.0, 9.17, 13.9], [1.53, 10.71, 13.96], [1.53, 10.7, 16.06], [0.0, 9.17, 16.08], [0.0, 8.99, 18.08], [1.53, 10.62, 18.87], [1.53, 13.77, 7.51], [3.06, 12.24, 7.41], [3.06, 12.24, 9.6], [1.53, 13.76, 9.59], [1.53, 13.77, 11.75], [3.06, 12.23, 11.74], [3.06, 12.24, 13.93], [1.53, 13.76, 13.97], [1.53, 13.76, 16.08], [3.06, 12.23, 16.21], [3.06, 12.23, 18.3], [1.53, 13.82, 18.82], [1.53, 16.82, 7.51], [3.06, 15.29, 7.41], [3.06, 15.3, 9.6], [1.53, 16.82, 9.59], [1.53, 16.83, 11.75], [3.06, 15.29, 11.74], [0.0, 15.3, 13.91], [1.53, 16.82, 13.91], [1.53, 16.87, 16.04], [3.06, 15.3, 16.09], [3.06, 15.47, 18.09], [1.53, 16.93, 18.22], [1.53, 19.88, 7.51], [3.06, 18.35, 7.41], [3.06, 18.36, 9.6], [1.53, 19.88, 9.59], [1.53, 19.89, 11.75], [3.06, 18.35, 11.74], [0.0, 18.36, 13.89], [1.53, 19.89, 13.91], [1.53, 19.91, 16.02], [0.0, 18.4, 16.03], [0.0, 18.42, 18.06], [1.53, 19.92, 18.54], [0.0, 18.45, 32.91], [1.53, 19.34, 31.63], [1.53, 17.56, 30.36], [0.0, 18.46, 27.94], [1.53, 19.35, 26.68], [1.53, 17.56, 25.41], [3.06, 18.44, 22.94], [1.53, 19.26, 21.66], [1.53, 17.39, 20.37], [1.53, 15.77, 32.91], [0.0, 16.67, 31.63], [0.0, 14.88, 30.36], [1.53, 15.78, 27.94], [3.06, 16.67, 26.68], [3.06, 14.89, 25.41], [1.53, 15.8, 23.01], [0.0, 16.6, 21.69], [0.0, 14.66, 20.55], [0.0, 13.1, 32.91], [1.53, 13.99, 31.63], [1.53, 12.2, 30.36], [0.0, 13.1, 27.94], [1.53, 14.0, 26.68], [1.53, 12.21, 25.41], [0.0, 13.12, 23.1], [1.53, 13.99, 21.9], [1.53, 12.22, 20.62], [1.53, 10.42, 32.91], [0.0, 11.31, 31.63], [0.0, 9.53, 30.36], [1.53, 10.43, 27.94], [3.06, 11.32, 26.68], [3.06, 9.53, 25.41], [1.53, 10.41, 23.09], [3.06, 11.37, 21.9], [3.06, 9.8, 20.53], [0.0, 7.74, 32.91], [1.53, 8.64, 31.63], [1.53, 6.85, 30.36], [0.0, 7.75, 27.94], [1.53, 8.64, 26.68], [1.53, 6.86, 25.41], [3.06, 7.78, 22.95], [1.53, 8.72, 21.71], [1.53, 7.02, 20.37], [1.53, 5.07, 32.91], [0.0, 5.96, 31.63], [0.0, 4.18, 30.36], [1.53, 5.07, 27.94], [3.06, 5.97, 26.68], [3.06, 4.18, 25.41], [1.53, 5.11, 22.95], [3.06, 6.05, 21.68], [3.06, 4.32, 20.45], [0.0, 2.39, 32.91], [1.53, 3.28, 31.63], [1.53, 1.5, 30.36], [0.0, 2.4, 27.94], [1.53, 3.29, 26.68], [1.53, 1.5, 25.41], [3.06, 2.41, 22.94], [1.53, 3.31, 21.66], [1.53, 1.51, 20.41], [1.53, 21.13, 32.91], [0.0, 0.61, 31.63], [0.0, 20.23, 30.36], [1.53, 21.13, 27.94], [3.06, 0.61, 26.68], [3.06, 20.24, 25.41], [1.53, 21.12, 22.93], [3.06, 0.59, 21.66], [3.06, 20.14, 20.43]], "relaxed_positions_A": [[1.53, 1.53, 7.51], [3.06, 0.0, 7.41], [3.06, 0.0, 9.6], [1.53, 1.53, 9.59], [1.53, 1.53, 11.75], [3.06, 21.41, 11.74], [-0.0, 0.01, 13.87], [1.53, 1.53, 13.89], [1.53, 1.54, 16.01], [-0.0, 0.01, 16.05], [-0.0, 0.07, 18.09], [1.53, 1.55, 18.23], [1.53, 4.59, 7.51], [3.06, 3.06, 7.41], [3.06, 3.06, 9.6], [1.53, 4.59, 9.59], [1.53, 4.59, 11.75], [3.06, 3.06, 11.74], [-0.0, 3.04, 13.86], [1.53, 4.58, 13.9], [1.53, 4.55, 15.94], [-0.0, 3.06, 16.05], [-0.0, 2.99, 18.12], [1.53, 4.6, 18.79], [1.53, 7.65, 7.51], [3.06, 6.12, 7.41], [3.06, 6.12, 9.6], [1.53, 7.65, 9.59], [1.53, 7.65, 11.75], [3.06, 6.12, 11.74], [-0.0, 6.13, 13.87], [1.53, 7.64, 13.91], [1.53, 7.6, 16.02], [-0.0, 6.06, 16.04], [-0.0, 6.03, 18.07], [1.53, 7.5, 18.23], [1.53, 10.71, 7.51], [3.06, 9.18, 7.41], [3.06, 9.18, 9.6], [1.53, 10.71, 9.59], [1.53, 10.71, 11.75], [3.06, 9.18, 11.74], [-0.0, 9.17, 13.9], [1.53, 10.71, 13.97], [1.53, 10.69, 16.05], [-0.0, 9.16, 16.11], [-0.0, 8.93, 18.15], [1.53, 10.61, 18.99], [1.53, 13.77, 7.51], [3.06, 12.24, 7.41], [3.06, 12.24, 9.6], [1.53, 13.76, 9.59], [1.53, 13.77, 11.75], [3.06, 12.23, 11.74], [3.06, 12.24, 13.92], [1.53, 13.76, 13.97], [1.53, 13.77, 16.07], [3.06, 12.23, 16.23], [3.06, 12.23, 18.35], [1.53, 13.84, 18.91], [1.53, 16.82, 7.51], [3.06, 15.29, 7.41], [3.06, 15.3, 9.6], [1.53, 16.82, 9.59], [1.53, 16.83, 11.75], [3.06, 15.29, 11.74], [-0.0, 15.3, 13.91], [1.53, 16.83, 13.91], [1.53, 16.87, 16.03], [3.06, 15.31, 16.12], [3.06, 15.51, 18.15], [1.53, 16.97, 18.24], [1.53, 19.88, 7.51], [3.06, 18.35, 7.41], [3.06, 18.36, 9.6], [1.53, 19.88, 9.59], [1.53, 19.89, 11.75], [3.06, 18.35, 11.74], [-0.0, 18.35, 13.88], [1.53, 19.89, 13.91], [1.53, 19.92, 15.97], [-0.0, 18.41, 16.05], [-0.0, 18.45, 18.1], [1.53, 19.96, 18.63], [0.0, 18.45, 33.01], [1.53, 19.34, 31.73], [1.53, 17.55, 30.46], [0.0, 18.45, 28.04], [1.53, 19.34, 26.78], [1.53, 17.56, 25.51], [3.06, 18.44, 23.01], [1.53, 19.27, 21.75], [1.53, 17.39, 20.45], [1.53, 15.77, 33.01], [0.0, 16.66, 31.73], [0.0, 14.88, 30.46], [1.53, 15.77, 28.04], [3.06, 16.67, 26.78], [3.06, 14.88, 25.51], [1.53, 15.8, 23.08], [-0.0, 16.6, 21.79], [-0.0, 14.68, 20.62], [0.0, 13.09, 33.01], [1.53, 13.99, 31.73], [1.53, 12.2, 30.46], [0.0, 13.1, 28.04], [1.53, 13.99, 26.78], [1.53, 12.21, 25.51], [-0.0, 13.12, 23.17], [1.53, 13.99, 21.97], [1.53, 12.23, 20.69], [1.53, 10.42, 33.01], [0.0, 11.31, 31.73], [0.0, 9.52, 30.46], [1.53, 10.42, 28.04], [3.06, 11.31, 26.78], [3.06, 9.53, 25.51], [1.53, 10.43, 23.15], [3.06, 11.37, 21.98], [3.06, 9.78, 20.61], [0.0, 7.74, 33.01], [1.53, 8.63, 31.73], [1.53, 6.85, 30.46], [0.0, 7.74, 28.04], [1.53, 8.64, 26.78], [1.53, 6.85, 25.51], [3.06, 7.79, 23.03], [1.53, 8.72, 21.8], [1.53, 7.02, 20.44], [1.53, 5.06, 33.01], [0.0, 5.96, 31.73], [0.0, 4.17, 30.46], [1.53, 5.07, 28.04], [3.06, 5.96, 26.78], [3.06, 4.18, 25.51], [1.53, 5.13, 23.02], [3.06, 6.06, 21.77], [3.06, 4.31, 20.52], [0.0, 2.39, 33.01], [1.53, 3.28, 31.73], [1.53, 1.49, 30.46], [0.0, 2.39, 28.04], [1.53, 3.28, 26.78], [1.53, 1.5, 25.51], [3.06, 2.42, 23.0], [1.53, 3.3, 21.75], [1.53, 1.51, 20.45], [1.53, 21.12, 33.01], [0.0, 0.6, 31.73], [0.0, 20.23, 30.46], [1.53, 21.13, 28.04], [3.06, 0.61, 26.78], [3.06, 20.24, 25.51], [1.53, 21.14, 23.01], [3.06, 0.61, 21.76], [3.06, 20.15, 20.5]], "largest_force_eV_per_A": 0.076}, "run_times": ["structure search with the learned potential PET-MAD and D3 (156 atoms): 211 s on 16 vCPUs (AMD EPYC).", "r²SCAN+rVV10 relaxation of a slab in our DFT code, 3 runs (72 to 156 atoms): 125 to 726 s each on 16 vCPUs (AMD EPYC, Intel Xeon).", "r²SCAN+rVV10 single point of a slab in our DFT code, 3 runs (72 to 156 atoms): 81 to 370 s each on 16 vCPUs (AMD EPYC)."]}